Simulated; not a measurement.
{"formula": "Rb3TcH8", "space_group": "I-42m", "property": "band gap", "method": {"name": "HSE06, without phonons or spin–orbit coupling, but for the values that name the coupling", "program": "dft", "known_error": "In our tests on 150 semiconductors to which it gave 1 to 4 eV, HSE06 missed the measured gap by 0.3 eV on average, and was up to about 1 eV too narrow in ionic ones."}, "notes": ["Coordinates of k are in the reciprocal axes of the conventional cell."], "structure": {"cell": {"a": 6.54, "c": 8.301}, "sites": [["Rb", "2a", 0, 0, 0], ["Rb", "4d", 0, 0.5, 0.25], ["Tc", "2b", 0, 0, 0.5], ["H", "8i", 0.1033, 0.1033, 0.3334], ["H", "8i", 0.1819, 0.1819, 0.5501]], "relaxed_in": "r²SCAN", "starting_structure": "a calculated one from the Alexandria database"}, "values": {"band_gap_eV": 3.49, "gap_type": "indirect", "valence_top_at": "Γ", "conduction_bottom_at": "zone-boundary point k = (0, 0, 1)", "least_direct_gap_eV": 3.59, "least_direct_gap_at": "zone-boundary point k = (0.5, 0.5, 0)", "band_gap_with_spin_orbit_eV": 3.49}, "ground_state": {"method": "r²SCAN", "program": "dft", "energy_above_hull_meV_per_atom": 0, "band_gap_eV": 2.53, "magnetic_order": "none"}, "notes_on_the_results": {"notes": ["Spin–orbit coupling doesn't change the gap in r²SCAN on this structure, and so is taken not to change HSE06's."]}, "run_times": {"this_property": ["HSE06 single point with band energies (12 atoms, 75 k-points, bands at 7 k-points): 16 s on 16 vCPUs (AMD EPYC).", "r²SCAN+SOC single point with band energies (12 atoms, 75 k-points, with a search for the band edges over many further k-points): 10 s on 16 vCPUs (AMD EPYC).", "Together these used 6.9 vCPU-minutes.", "Of these, the runs added for a study of the band edges with spin–orbit coupling (methods run: r²SCAN+SOC) used 2.7 vCPU-minutes.", "A calculation may also rest on runs that weren't added for it."]}}